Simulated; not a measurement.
{"formula": "Ti2NbAl", "space_group": "Cmcm", "property": "orbital make-up of the electronic states", "method": {"name": "r²SCAN, with Löwdin's projections of the states", "program": "our DFT code", "known_error": "In our tests on 61 crystals, our DFT code and VASP agreed within 0.05 eV on a centre and 1 point on a share nine times in ten, but another choice of orbitals often changes a share by 10 to 60% of itself, and typically moves a centre by 0.1 eV, or by 0.3 for an early metal's d and 0.7 for a metal's p."}, "notes": ["Our DFT code projects the states on free atoms' orbitals, made orthogonal by Löwdin's method, and our own script averages over energy, so counts and shares are approximate.", "A shell's centre is the mean energy of the middle 80% of its filled states, over all its element's atoms, and its marks are the means around their 10% and 90% points. Its count includes its share of the bonds, so a formally empty shell has one too.", "Energies are from the Fermi level, and states are counted down to −17 eV. A shell may have gaps between its marks, so its centre is a mean and needn't be a level. Weight in a distant band can pull a mark far out, and the centre too.", "Densities of states are of both spins, and are converged to about 5%, except beside narrow peaks and in dips. Those at the Fermi level are averaged over about 0.1 eV, so beside a steep edge they take in its tail.", "The rest of the states lies in shells that aren't named, such as most elements' outer s, or in no orbital, as between the atoms. Most metals' empty p shells aren't projected on, so their neighbours' counts and shares take in part of that weight."], "values": {"filled_shells": {"Ti 3d": {"electrons_per_atom": 2.9, "centre_eV": -1.31, "lower_mark_eV": -3.2, "upper_mark_eV": -0.3}, "Nb 4d": {"electrons_per_atom": 4.5, "centre_eV": -1.51, "lower_mark_eV": -3.5, "upper_mark_eV": -0.4}, "Al 3p": {"electrons_per_atom": 2.5, "centre_eV": -2.33, "lower_mark_eV": -4.3, "upper_mark_eV": -0.7}}, "states_at_the_fermi_level_per_eV_per_atom": 0.7, "mean_states_per_eV_per_atom_in_ranges_from_the_fermi_level": {"−1.5 to 0 eV": 1.23, "−0.3 to 0 eV": 0.85, "0 to 0.3 eV": 0.83, "0 to 1.5 eV": 0.84}, "shares_at_the_fermi_level_percent": {"Ti 3d": 57, "Nb 4d": 24, "Al 3p": 13, "the rest": 7}, "states_at_the_fermi_level_per_eV_per_atom_of_its_element": {"Ti 3d": 0.8, "Nb 4d": 0.67, "Al 3p": 0.35}}, "structure": {"cell": {"a": 6.051, "b": 9.497, "c": 4.663}, "sites": [["Ti", "8g", 0.2356, 0.0971, 0.25], ["Nb", "4c", 0, 0.3614, 0.25], ["Al", "4c", 0, 0.8361, 0.25]], "relaxed_in": "r²SCAN", "starting_structure": "a calculated one from the Materials Project"}, "ground_state": {"method": "r²SCAN", "program": "our DFT code", "energy_above_hull_meV_per_atom": 0, "magnetic_order": "none"}, "notes_on_the_results": {"notes": ["Within 1.5 eV of the Fermi level the density of states, per eV and atom and averaged over about 0.1 eV, is highest (1.74) at −0.75 eV. It stays above half of that from −1.53 to −0.18 eV, which reaches beyond those 1.5 eV. Within 1.5 eV of the Fermi level it is lowest (0.48) at +0.65 eV."]}, "run_times": {"this_property": ["Our DFT code, r²SCAN single point with density of states (8 atoms, 392 k-points, 2,366-point k-mesh for the density of states): 16 s on 16 vCPUs (AMD EPYC)."]}}